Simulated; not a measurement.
{"series": "AlN with n Mg on cation sites and n Hf on cation sites, in a cell of 48 formula units, with the dopants in quasi-random arrangement 4, stress-free", "what_changes": "the number n", "about": "These values are gathered from the members' own records, and the series may have further members that aren't given here. A pair of members is compared in the methods that have both. The methods disagree on it if two put it in opposite orders, each by more than any stated margin, and it's otherwise too close to tell if one is within that margin. Signs are counted likewise. A percentage is null where the mean size is within the margin. Agreement between methods doesn't show that they're right.", "quantities": [{"quantity": "the rock salt phase's energy over the wurtzite phase's, in meV per formula unit"}, {"quantity": "the wurtzite phase's gap, in eV", "methods_and_checks": ["DFT, from structures that the learned potential PET-MAD proposed. Each semilocal functional has its own relaxations, and any other method is a single point on those of r²SCAN+rVV10. The gap counts a defect's level. The nearest checks against measurements follow. The HSE06 gap, against AlScN, AlBN, AlYN and ZnMgO films: 12% off on 13 values (mark 10%); the changes are 39% off; 7 of 8 go the right way. This missed our marks."], "agreement": {"margin": 0.03, "all methods": {"on_each_pair's_order": {"agree": 3, "disagree": 0}}}}, {"quantity": "the barrier to uniform reversal by the layered hexagonal structure, in meV per formula unit"}, {"quantity": "the barrier on the lowest free path found, in meV per formula unit"}, {"quantity": "the polarisation that reverses by the layered hexagonal structure, in μC/cm²", "methods_and_checks": ["DFT, from structures that the learned potential PET-MAD proposed. Each semilocal functional has its own relaxations, and any other method is a single point on those of r²SCAN+rVV10. The nearest checks against measurements follow, for r²SCAN+rVV10. The polarisation, against the remanent one of AlScN, AlBN, AlYN, AlGdN, GaScN and ZnMgO films: 7% off on 15 values (mark 10%); the changes are 37% off; 6 of 6 go the right way. This met our marks."], "agreement": {"margin": 0.3, "all methods": {"on_each_pair's_order": {"agree": 3, "disagree": 0}}}}]}